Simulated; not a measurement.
{"formula": "CuAsS2", "space_group": "Pnma", "property": "refractive index and optical absorption", "method": {"name": "r²SCAN+rVV10 by independent particles, moved to HSE06's gap, without excitons, local fields, phonons or spin–orbit coupling", "program": "dft", "known_error": "In our tests on 54 crystals with direct gaps over 1.2 eV, it missed the refractive index measured below the gap by 3% on average, while Abbe numbers were about a quarter too high, and absorption near the edge was often only half the measured."}, "notes": ["The onsets share the error of HSE06's gap. In our tests on 80 compounds of Cu or Ag, HSE06 missed the measured gap by 0.35 eV on average, and was usually too narrow.", "Coordinates of k are in the reciprocal axes of the conventional cell.", "The remaining notes are on the crystal's structure and ground state.", "r²SCAN+rVV10 puts Cu's and Ag's filled d levels too high, so such a compound's gap is typically 0.6 to 1.1 eV too narrow, and can close."], "caution": "Some of these results are doubtful; see the notes after them.", "structure": {"cell": {"a": 5.885, "b": 3.595, "c": 14.305}, "sites": [["Cu", "4c", 0.2448, 0.25, 0.1765], ["As", "4c", 0.2477, 0.25, 0.9298], ["S", "4c", 0.1208, 0.25, 0.5969], ["S", "4c", 0.3635, 0.25, 0.3265]], "relaxed_in": "r²SCAN+rVV10", "starting_structure": "a calculated one from the Alexandria database"}, "values": {"refractive_index_at_long_wavelengths": 3.38, "electronic_permittivity": 11.4, "refractive_index_at_589_nm": 3.82, "refractive_index_at_589_nm_by_polarisation": {"along a": 3.58, "along b": 3.98, "along c": 3.89}, "birefringence_at_long_wavelengths": 0.229, "birefringence_at_589_nm": 0.4, "abbe_number": null, "onset_of_direct_absorption_at_1_per_μm_eV": 1.2, "onset_above_band_gap_eV": 0.04, "onset_of_direct_absorption_at_10_per_μm_eV": 2.27, "direct_absorption_at_589_nm_per_μm": 7.5, "efficiency_of_an_ideal_solar_cell_0.5_μm_thick_by_direct_absorption_percent": 31.3}, "ground_state": {"method": "r²SCAN+rVV10", "program": "dft", "energy_above_hull_meV_per_atom": 47, "magnetic_order": "none"}, "notes_on_the_results": {"notes": ["Every transition is moved up by 0.68 eV, which makes the least direct gap 1.20 eV, as in HSE06. The band gap in HSE06 is 1.16 eV, and without phonons nothing is absorbed between the two.", "The transition across r²SCAN+rVV10's least direct gap, at a point near k = (0.17, 0, 0), is weak: its Kane energy 2|p|²/m is 0.39 eV, as a mean over polarisations (0.00 along a, 1.2 along b and 0.00 along c). The first transition at that point whose mean Kane energy is 1 eV or more lies 1.28 eV higher.", "Some polarisation reaches 1 per μm at 1.20 eV, and at 1.40 eV all of them do, a spread of 0.20 eV. By axis, it is first reached at 1.40 eV along a, 1.20 eV along b and 1.35 eV along c.", "Up to 8 eV, the mean ε₂, smoothed, has peaks of 3.4 at 1.6 eV, 14 at 3.8 eV and 8.4 at 6.7 eV.", "Light of 589 nm lies above the direct gap, so the index there is the real part of a complex one, which we haven't tested and which can change fast with the wavelength. The mean index rises by 0.5713 from 656 to 486 nm, for an Abbe number of 4.9, which doesn't count, since the crystal absorbs at or near those wavelengths.", "Sunlight (AM1.5G) offers 42.0 mA/cm² above the band gap of 1.16 eV, of which a film 500 nm thick on a mirror, with no reflection at its front, absorbs 39.4. With only the radiative loss of a perfect absorber with that gap, a film's efficiency would be 31.3%. That is as uncertain as the absorption near the edge.", "The shift exceeds the gap that it corrects, so the strength of the absorption near the edge is uncertain. Local fields would lower the index and the absorption most for light polarised perpendicular to its layers. In our tests on four layered semiconductors, that index less the one within the layers was 0.2 to 0.6 too high, so a large birefringence may be half the real one, and a small one many times too small or of the wrong sign."]}, "run_times": {"this_property": ["HSE06 single point with band energies (16 atoms, 64 k-points, bands at 3 k-points): 71 s on 16 vCPUs (AMD EPYC).", "r²SCAN+rVV10 single point with independent-particle optics, 2 runs (16 atoms, 112 k-points): 48 s (1 k-point for the optics, 23 empty bands) and 15 min (60 empty bands) on 4 vCPUs (AMD EPYC).", "Together these used 83 vCPU-minutes."]}}